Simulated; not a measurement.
{"formula": "Mg4Rh3Pt", "space_group": "I4/mmm", "property": "Bader charges", "method": {"name": "r²SCAN, with Bader's analysis of the density", "program": "our DFT code", "known_error": "In our tests on over 100 crystals, our DFT code's and VASP's mean charges of an element differed by 0.01 e in the median, and by about 0.3 e at most, in perchlorates, where our DFT code's match a calculation with all the electrons."}, "notes": ["Sites are numbered by element in the order of the structure's list, and are given only where an element's atoms differ by 0.05 e or more.", "A Bader charge is not an oxidation state: in a salt it's usually smaller, and in an alloy it also counts how the atoms share the space.", "Our own script averages the atoms' charges, and gives any maximum of the density on a bond between two like atoms of a non-metal or metalloid to those atoms.", "Electrons between the atoms, as in an electride, count as an atom's unless the density has a maximum there.", "The values leave out spin–orbit coupling."], "structure": {"cell": {"a": 4.378, "c": 12.408}, "sites": [["Mg", "8g", 0, 0.5, 0.1264], ["Rh", "2a", 0, 0, 0], ["Rh", "4e", 0, 0, 0.2501], ["Pt", "2b", 0, 0, 0.5]], "relaxed_in": "r²SCAN", "starting_structure": "a calculated one from the Alexandria database"}, "values": {"mean_charges_e": {"Mg": 1.6, "Rh": -1.49, "Pt": -1.9}, "charges_of_unlike_sites_e": {"Rh1": -1.34, "Rh2": -1.57}, "mean_basin_volumes_Å3": {"Mg": 5.1, "Rh": 23.9, "Pt": 26.8}}, "ground_state": {"method": "r²SCAN", "program": "our DFT code", "energy_above_hull_meV_per_atom": 1, "magnetic_order": "none"}, "run_times": {"this_property": ["Our DFT code, r²SCAN single point with Bader charges (8 atoms, 800 k-points): 23 s on 4 vCPUs (AMD EPYC)."]}}